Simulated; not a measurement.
{"series": "Li in the voids of amorphous equal alloys of Ta", "what_changes": "the other metal", "about": "These values are gathered from the members' own records, and the series may have further members that aren't given here. A pair of members is compared in the methods that have both. The methods disagree on it if two put it in opposite orders, each by more than any stated margin, and it's otherwise too close to tell if one is within that margin. Signs are counted likewise. A percentage is null where the mean size is within the margin. Agreement between methods doesn't show that they're right.", "quantities": [{"quantity": "the mean solution energy of an extra atom that was put into a void, against its element, in eV", "methods_and_checks": ["Plane-wave PAW DFT, on paths that a learned potential proposed, in cells of 100 to 120 atoms that learned potentials quenched. The other methods are single points on them, and PBEsol's and RPBE's are scaled to their own volumes. This missed its check. In 16 scored cases in glasses of metals alone, the main method's mean barrier was on average 48% from the measured activation energy of diffusion (Hahn et al., 1987; Dörner and Mehrer, 1991; Sharma et al., 1994; Faupel et al., 2003; Rigoni et al., 2024), and too low in all, where our mark was 20%. So these single hops' barriers and rates shouldn't be taken for those of long-range diffusion. Changes between guests in one glass were off by a mean of 0.18 eV, or 65% of their measured size, and 8 of the 8 over 0.3 eV had the right sign. Ag's mean barrier in CuZr was 32% over a doubtful measurement that we had set aside beforehand. No solution energy was checked. Sites differ, so in nitrides and carbides a case's mean solution energy has a standard error of about 0.24 eV (34% of its typical size), and its mean barrier one of 0.23 eV (18%). In other hosts those are 0.16 eV (26%) and 0.18 eV (16%)."], "members": [{"member": "amorphous Co₅₀Ta₅₀"}, {"member": "amorphous Ni₅₀Ta₅₀", "note": "In 3 of 6 places it took a host atom's site.", "r²SCAN": 1.2, "PBEsol": 1.16, "RPBE": 1.1}, {"member": "amorphous Cu₅₀Ta₅₀", "note": "In 1 of 6 places it took a host atom's site.", "r²SCAN": 0.58, "PBEsol": 0.57, "RPBE": 0.56}, {"member": "amorphous Ru₅₀Ta₅₀", "note": "Its record has doubts on 1 of 6 places.", "PBEsol": 0.88, "RPBE": 0.89}]}, {"quantity": "the mean barrier of the lowest single hop that was found from where it came to rest, in eV", "methods_and_checks": ["Plane-wave PAW DFT, on paths that a learned potential proposed, in cells of 100 to 120 atoms that learned potentials quenched. The other methods are single points on them, and PBEsol's and RPBE's are scaled to their own volumes. This missed its check. In 16 scored cases in glasses of metals alone, the main method's mean barrier was on average 48% from the measured activation energy of diffusion (Hahn et al., 1987; Dörner and Mehrer, 1991; Sharma et al., 1994; Faupel et al., 2003; Rigoni et al., 2024), and too low in all, where our mark was 20%. So these single hops' barriers and rates shouldn't be taken for those of long-range diffusion. Changes between guests in one glass were off by a mean of 0.18 eV, or 65% of their measured size, and 8 of the 8 over 0.3 eV had the right sign. Ag's mean barrier in CuZr was 32% over a doubtful measurement that we had set aside beforehand. No solution energy was checked. Sites differ, so in nitrides and carbides a case's mean solution energy has a standard error of about 0.24 eV (34% of its typical size), and its mean barrier one of 0.23 eV (18%). In other hosts those are 0.16 eV (26%) and 0.18 eV (16%)."], "members": [{"member": "amorphous Co₅₀Ta₅₀"}, {"member": "amorphous Ni₅₀Ta₅₀", "note": "In 3 of 6 places it took a host atom's site.", "r²SCAN": 1.16, "PBEsol": 1.18, "RPBE": 1.11}, {"member": "amorphous Cu₅₀Ta₅₀", "note": "In 1 of 6 places it took a host atom's site.", "PBEsol": 0.91, "RPBE": 0.83}, {"member": "amorphous Ru₅₀Ta₅₀", "note": "Its record has doubts on 1 of 6 places.", "r²SCAN": 0.88, "PBEsol": 0.88, "RPBE": 0.78}]}, {"quantity": "the mean energy at that hop's top, against the guest's element, in eV", "methods_and_checks": ["Plane-wave PAW DFT, on paths that a learned potential proposed, in cells of 100 to 120 atoms that learned potentials quenched. The other methods are single points on them, and PBEsol's and RPBE's are scaled to their own volumes. This missed its check. In 16 scored cases in glasses of metals alone, the main method's mean barrier was on average 48% from the measured activation energy of diffusion (Hahn et al., 1987; Dörner and Mehrer, 1991; Sharma et al., 1994; Faupel et al., 2003; Rigoni et al., 2024), and too low in all, where our mark was 20%. So these single hops' barriers and rates shouldn't be taken for those of long-range diffusion. Changes between guests in one glass were off by a mean of 0.18 eV, or 65% of their measured size, and 8 of the 8 over 0.3 eV had the right sign. Ag's mean barrier in CuZr was 32% over a doubtful measurement that we had set aside beforehand. No solution energy was checked. Sites differ, so in nitrides and carbides a case's mean solution energy has a standard error of about 0.24 eV (34% of its typical size), and its mean barrier one of 0.23 eV (18%). In other hosts those are 0.16 eV (26%) and 0.18 eV (16%)."], "members": [{"member": "amorphous Co₅₀Ta₅₀"}, {"member": "amorphous Ni₅₀Ta₅₀", "note": "In 3 of 6 places it took a host atom's site.", "r²SCAN": 2.35, "PBEsol": 2.34, "RPBE": 2.21}, {"member": "amorphous Cu₅₀Ta₅₀", "note": "In 1 of 6 places it took a host atom's site.", "r²SCAN": 1.5, "PBEsol": 1.48, "RPBE": 1.39}, {"member": "amorphous Ru₅₀Ta₅₀", "note": "Its record has doubts on 1 of 6 places.", "r²SCAN": 1.8, "PBEsol": 1.77, "RPBE": 1.67}]}]}